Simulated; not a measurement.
{"formula": "Ba3Hf2O7", "space_group": "I4/mmm", "property": "lattice thermal conductivity", "of": {"temperature_K": 300}, "method": {"name": "the phonons' Boltzmann equation with three-phonon, four-phonon and isotope scattering, and wave-like tunnelling between branches, on forces from r²SCAN", "program": "The DFT code, phono3py 4.13 and FourPhonon 1.3, with our own scripts for the force constants", "known_error": "In our test of r²SCAN near 300 K on 44 crystals that are bonded in three dimensions, it lay typically 13% above single crystals' measured values and 50% above polycrystals', and one in ten was off by a factor of 2."}, "notes": ["The crystal is taken as perfectly ordered, and any mixing of its elements on one kind of site, as in a solid solution, would usually lower the conductivity, and greatly if their masses differ widely.", "The conductivity is a mean over directions, for the perfect lattice as it is at 0 K, whether or not that survives to this temperature.", "The force constants were fitted to the forces in 76 randomly displaced supercells, with Born charges found by perturbation theory with r²SCAN.", "The strongest bonds set the cubic forces' share, which says little of a loosely held atom.", "The carriers' medians are weighted by the heat that each mode carries, and that of the free path needn't be the product of the other two. These medians follow whichever modes still carry the heat, so more scattering can raise them.", "Branches are counted from the lowest at each wavevector.", "The phonons' mesh has 726 wavevectors, and a listed mode's share of the heat is that of all its equivalent wavevectors together. The modes nearest Γ also stand for the longer waves that the mesh misses, so their shares, and those of the lowest frequencies, depend on the mesh. The four-phonon rates are sampled at random, so the lifetime and share of a mode that is scattered mostly that way can be far off.", "Tunnelling between branches is in the conductivity, and is left out of the shares of the heat and of the medians.", "The grains' walls are taken to scatter every phonon. The values by axis within one grain have the bulk crystal's tunnelling.", "An element's sites are numbered in the order in which the structure lists them.", "Wavevectors q are in the reciprocal axes of the conventional cell.", "The values leave out spin–orbit coupling.", "The remaining notes are on the crystal's structure and ground state.", "The gap in r²SCAN is typically 20 to 30% too narrow, by our tests."], "structure": {"cell": {"a": 4.174, "c": 21.815}, "sites": [["Ba", "2a", 0, 0, 0], ["Ba", "4e", 0, 0, 0.1861], ["Hf", "4e", 0, 0, 0.4032], ["O", "2b", 0, 0, 0.5], ["O", "4e", 0, 0, 0.3078], ["O", "8g", 0, 0.5, 0.0958]], "relaxed_in": "r²SCAN", "starting_structure": "a calculated one from the Materials Project"}, "values": {"conductivity_W_per_m_K": 4.3, "conductivity_by_axis_W_per_m_K": {"a": 5.1, "b": 5.1, "c": 2.7}, "isotopically_pure_conductivity_W_per_m_K": 4.3, "conductivity_in_100_nm_grains_W_per_m_K": 3.2, "conductivity_by_axis_within_one_100_nm_grain_W_per_m_K": {"a": 3.9, "b": 3.9, "c": 1.8}, "frequency_below_which_heat_is_carried_in_100_nm_grains_cm-1": {"50%": 104, "90%": 314}, "percent_of_heat_by_the_lowest_three_branches_in_100_nm_grains": 40, "lattice_thermal_diffusivity_mm2_per_s": 1.9, "isochoric_heat_capacity_MJ_per_m3_K": 2.22, "heat_carriers": {"median_free_path_nm": 17, "median_speed_km_per_s": 2.7, "median_lifetime_ps": 7.5, "percent_of_heat_capacity_that_carries_half_the_heat": 1.3}, "frequency_below_which_heat_is_carried_cm-1": {"50%": 61, "90%": 297}, "percent_of_heat_by_frequency_cm-1": {"0 to 50": 42, "50 to 100": 20, "100 to 150": 12, "150 to 200": 4, "200 to 250": 5, "250 to 300": 7, "300 to 350": 5, "over 350": 5}, "percent_of_heat_by_branch": {"1": 19, "2": 17, "3": 20, "4": 2, "5": 2, "6": 1, "7 to 36": 40}, "modes_that_carry_the_most_heat": [{"branch": 3, "at": "q = (1/11, 0, 1/3)", "equivalent_wavevectors": 8, "frequency_cm-1": 48, "speed_km_per_s": 5.2, "lifetime_ps": 22, "percent_of_heat": 6.0}, {"branch": 3, "at": "q = (1/11, 0, 0)", "equivalent_wavevectors": 4, "frequency_cm-1": 42, "speed_km_per_s": 5.5, "lifetime_ps": 25, "percent_of_heat": 4.9}, {"branch": 2, "at": "q = (1/11, 0, 0)", "equivalent_wavevectors": 4, "frequency_cm-1": 22, "speed_km_per_s": 3.0, "lifetime_ps": 62, "percent_of_heat": 3.5}, {"branch": 1, "at": "q = (1/11, 0, 1/3)", "equivalent_wavevectors": 8, "frequency_cm-1": 26, "speed_km_per_s": 2.9, "lifetime_ps": 42, "percent_of_heat": 3.4}, {"branch": 1, "at": "q = (1/11, 0, 0)", "equivalent_wavevectors": 4, "frequency_cm-1": 20, "speed_km_per_s": 2.9, "lifetime_ps": 57, "percent_of_heat": 3.0}, {"branch": 3, "at": "q = (0, 0, 1/3)", "equivalent_wavevectors": 2, "frequency_cm-1": 28, "speed_km_per_s": 5.3, "lifetime_ps": 43, "percent_of_heat": 2.4}, {"branch": 2, "at": "q = (1/11, 0, 1/3)", "equivalent_wavevectors": 8, "frequency_cm-1": 27, "speed_km_per_s": 3.0, "lifetime_ps": 24, "percent_of_heat": 2.2}, {"branch": 3, "at": "q = (1/11, 1/11, 1/3)", "equivalent_wavevectors": 8, "frequency_cm-1": 61, "speed_km_per_s": 4.7, "lifetime_ps": 11, "percent_of_heat": 2.2}], "heat_capacity_weighted_anharmonic_linewidth_percent_of_frequency": 2.7, "cubic_forces_at_classical_thermal_displacements_percent_of_harmonic": 14, "four_phonon_percent_of_heat_carrying_phonons_scattering": 16, "tunnelling_percent_of_conductivity": 9}, "ground_state": {"method": "r²SCAN", "program": "dft", "energy_above_hull_meV_per_atom": 0, "magnetic_order": "none"}, "notes_on_the_results": {"notes": ["The conductivity would be 19% higher without four-phonon scattering, and 1% lower in the relaxation-time approximation.", "Our own correction for the longest sound waves, which phono3py's mesh samples poorly, gives 12% of the conductivity.", "Tunnelling isn't calculated again for the mean values without four-phonon scattering, with one isotope of each element and in grains, but is held at 0.39 W/(m K).", "By the fitted force constants, the lowest optical mode at Γ is 65 cm⁻¹, moving the atoms mostly perpendicular to c, with 56% of its kinetic energy on Ba (56% on Ba2) and 38% on Hf; and the lowest mode of the waves that double the cell, at the zone-boundary point q = (0, 0, 1), is 33 cm⁻¹, moving the atoms mostly perpendicular to c, with 46% of its kinetic energy on Hf, 42% on Ba (25% on Ba1 and 17% on Ba2) and 12% on O. Under 40 cm⁻¹ the fit can be off by tens of cm⁻¹, and can hide a weak instability.", "A separate calculation of its harmonic spectrum, by frozen waves, found no imaginary mode at its own wavevectors."]}, "run_times": {"this_property": ["Drawing of randomly displaced supercells: 1 s on 4 vCPUs (AMD EPYC).", "r²SCAN single point, 40 runs: from 9 s (48 atoms, 3 k-points) to 26 s (36 atoms, 12 k-points) on 4 vCPUs (AMD EPYC), summing to 12 min.", "r²SCAN single point, 40 runs: from 8 s (48 atoms, 2×2×2 k-mesh) to 20 s (60 atoms, 2×2×2 k-mesh) on 16 vCPUs (AMD EPYC), summing to 8.5 min.", "r²SCAN DFPT permittivity and Born charges with their ground state (12 atoms, 64 k-points, further k-points of its own for the field's response): 9 s on 16 vCPUs (AMD EPYC).", "phono3py and FourPhonon, phonon Boltzmann transport with three-phonon scattering and randomly sampled four-phonon processes, after a fit of force constants to given forces (12 atoms, 726 three-phonon q-points): 12 min on 16 vCPUs (AMD EPYC).", "Together these used 6.4 vCPU-hours."]}}